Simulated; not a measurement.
{"formula": "Ca2RuCu3Ge4", "space_group": "P-4m2", "property": "optical response and colour of a metal", "method": {"name": "r²SCAN", "program": "dft", "known_error": "In our tests on 21 metals, its reflectance near 633 nm missed the measured one by 4 percentage points in the median, but by 19 to 28 in copper, TiN and AuAl₂, and in an earlier test by 38 in VN."}, "notes": ["The spectrum is that of independent particles, without local fields or spin–orbit coupling. The free electrons' damping isn't calculated, but taken as 0.1 eV. The transitions between bands are smeared by 0.1 eV, and their lifetimes, which would smooth peaks and dips, are left out.", "A reflectance is a flat surface's at normal incidence, and the colour is that of its mirror reflection in daylight. They and ε are means over polarisations. The film is free-standing and has that mean ε, and the sunlight is AM1.5G. The sphere is far smaller than the wavelength, and a value for a range is a mean over photon energy.", "r²SCAN puts the filled d bands of Cu too high, so any transitions from them begin too low, in a true metal by some tenths of an eV.", "The lowest plasmon is taken as the first energy at which ε₁ rises through zero with an ε₂ under 2, or under 5 if that zero is sharp. The strongest peak of energy loss can lie far higher. Over 8 eV ε₁ often grazes zero, so the plasmon can be many eV wide, and another zero could have counted. Its energy hasn't been tested against measurement."], "structure": {"cell": {"a": 4.097, "c": 10.312}, "sites": [["Ca", "2g", 0, 0.5, 0.2544], ["Ru", "1a", 0, 0, 0], ["Cu", "1b", 0.5, 0.5, 0], ["Cu", "2g", 0, 0.5, 0.6348], ["Ge", "1c", 0.5, 0.5, 0.5], ["Ge", "1d", 0, 0, 0.5], ["Ge", "2g", 0, 0.5, 0.8687]], "relaxed_in": "r²SCAN", "starting_structure": "a calculated one from the Alexandria database"}, "values": {"unscreened_plasma_energy_of_free_electrons_eV": 4.75, "least_unscreened_plasma_energy_over_polarisations_eV": 2.43, "polarisation_of_plasmon_and_onset": "across c", "lowest_plasmon_eV": 15.13, "interband_onset_eV": null, "reflectance_percent": {"450 nm": 45, "550 nm": 60, "633 nm": 62, "650 nm": 64}, "permittivity_at_633_nm": {"ε1": -7.5, "ε2": 12}, "interband_ε2": {"0.5 eV": 50, "0.75 eV": 28, "1 eV": 29, "1.25 eV": 37, "1.5 eV": 23, "2 eV": 12, "3 eV": 9.6, "5 eV": 8.8}, "plasmonic_quality_−ε1/ε2_at_633_nm": 0.6, "colour_CIELAB": {"L*": 81, "a*": -1, "b*": 12, "C*": 12}, "sunlight_absorbed_by_an_opaque_piece_percent": 36, "daylight_through_a_10_nm_film_percent": 35, "width_of_hyperbolic_range_eV": 0.0, "absorption_of_a_small_sphere_in_water_um2_per_um3": {"400 to 700 nm": 23, "700 to 1350 nm": 4.4}, "mean_interband_ε2_from_800_to_2500_nm": 31}, "ground_state": {"method": "r²SCAN", "program": "dft", "energy_above_hull_meV_per_atom": 59, "magnetic_order": "none"}, "notes_on_the_results": {"notes": ["The free electrons' plasma energy is 4.75 eV (5.6 across c and 2.4 along c). The plasmon is given for light polarised across c, where the crystal conducts best. That polarisation's ε₁ first rises through zero at 4.17 eV, but with an ε₂ of 6.3 that is too damped to count as a plasmon. The lowest zero that is sharp, or has little loss, is the plasmon at 15.13 eV.", "Up to 8 eV, the mean ε₂ of the transitions between bands has local peaks of 40 at 1.2 eV and 9.5 at 4.8 eV. For light polarised across c, the ε₂ of the transitions between bands is already over 1 at 0.3 eV, the lowest energy that is looked at, so no onset is given. A clear window, in which it stays under 1 just above the plasmon, is looked for only where the plasmon lies under 5 eV.", "At 633 nm, by axis, ε is −12 + 12i across c and 1.5 + 14i along c. Depending on the polarisation, it reflects 70% across c and 45% along c, a contrast of 25 points.", "The absorption of a small sphere of it in water has no strong, clear peak between 0.5 and 5 eV, but rises to 57 μm² per μm³ by 5 eV. The sphere's plasmon needs ε₁ near −3.5 and a small ε₂.", "From 2.57 eV to 4.17 eV, ε₁ is negative for one polarisation and positive for another, and that is the widest of several such stretches. But to count as hyperbolic it has to be larger in size than ε₂ in both, and no such range is 0.05 eV wide. Within that stretch it comes nearest at 3.88 eV, where ε is −1.2 + 6.9i across c and 1.7 + 8.4i along c."]}, "run_times": {"this_property": ["r²SCAN single point with independent-particle optics (10 atoms, 384 k-points, 192-point k-mesh for the optics, 144 bands, k·p interpolation between the k-points): 1.8 min on 4 vCPUs (AMD EPYC)."]}}